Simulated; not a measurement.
{"formula": "Rb3Tl3PuBr8", "space_group": "R-3m", "property": "Bader charges", "method": {"name": "r²SCAN+U (U = 1 eV on Pu), with Bader's analysis of the density", "program": "our DFT code", "known_error": "In our tests on over 100 crystals, our DFT code's and VASP's mean charges of an element differed by 0.01 e in the median, and by about 0.3 e at most, in perchlorates, where our DFT code's match a calculation with all the electrons."}, "notes": ["A Bader charge is not an oxidation state: in a salt it's usually smaller, and in an alloy it also counts how the atoms share the space.", "Our own script averages the atoms' charges, and gives any maximum of the density on a bond between two like atoms of a non-metal or metalloid to those atoms.", "The values leave out spin–orbit coupling.", "The remaining notes are on the crystal's structure and ground state.", "With spin–orbit coupling a gap in r²SCAN+U is usually too narrow, so it needn't be nearer the real one than the gap without.", "r²SCAN+U can choose the wrong magnetic order, or give one to a crystal that really has none."], "caution": "The crystal's structure or ground state is in some doubt; see the notes after the results.", "structure": {"cell": {"a": 9.487, "c": 24.004}, "sites": [["Rb", "9d", 0.5, 0, 0.5], ["Tl", "9e", 0.5, 0, 0], ["Pu", "3a", 0, 0, 0], ["Br", "6c", 0, 0, 0.2522], ["Br", "18h", 0.1512, 0.8488, 0.0733]], "relaxed_in": "r²SCAN+U (U = 1 eV on Pu)", "starting_structure": "a calculated one from the Alexandria database"}, "values": {"mean_charges_e": {"Rb": 0.85, "Tl": 0.69, "Pu": 1.51, "Br": -0.77}, "mean_basin_volumes_Å3": {"Rb": 29.6, "Tl": 34.6, "Pu": 25.4, "Br": 43.6}}, "ground_state": {"method": "r²SCAN+U", "program": "our DFT code", "energy_above_hull_meV_per_atom": 59, "magnetic_order": "ferromagnetic", "kind_of_order_is_decided_in_this_method": false}, "notes_on_the_results": {"notes": ["The basins leave out 9% of the cell, where the density is under 0.001 electrons per bohr³.", "The remaining notes are on the crystal's structure and ground state.", "The ground state's moments on plutonium are the spins alone, without the orbital moments that spin–orbit coupling brings. The real moments on plutonium, and their order, may be quite different, or they may vanish.", "The magnetic order is undecided, since the lowest states are too close to rank with confidence. The spins lie 9.5 Å or more apart and hardly couple, so they would be paramagnetic at all but the lowest temperatures.", "An order of the f orbitals strains the crystal by up to 0.4%, which is averaged out in the structure that is given."]}, "run_times": {"this_property": ["Our DFT code, r²SCAN+U single point with Bader charges (15 atoms, 72 k-points, spin-polarised): 87 s on 16 vCPUs (Intel Xeon)."]}}